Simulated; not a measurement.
{"formula": "Y2O2(CN2)", "space_group": "P-3m1", "property": "surface energy and band edges", "of": {"face": "(0 1 -1 1)", "termination": "O, with N at 0.36 Å beneath it as cut"}, "method": {"name": "r²SCAN on a slab, with HSE06 for the band edges that are marked so", "program": "dft", "known_error": "In our tests on ten faces, ionisation energies were on average 0.4 eV off in HSE06 and 0.8 in r²SCAN, and up to 1.1 and 1.7 too low (MgO), and seven faces' affinities 0.3 and 0.4 eV off on average, and up to 0.9 and 1.2; the surface energy is untested."}, "notes": ["The band edges are the crystal's own, and leave out the face's states in the gap.", "The cut breaks 6.1 Y–N (2.56 Å) and 6.1 Y–O (2.22 Å) bonds per nm², for the two new faces together.", "The slab is bare and stoichiometric. A learned potential (PET-OMat) chose its cut and starting positions, from which r²SCAN relaxed it, with its middle held. A reconstruction may have been missed.", "The remaining notes are on the crystal's structure and ground state.", "The gap in r²SCAN is typically 20 to 30% too narrow, by our tests."], "caution": "Some of these results are doubtful; see the notes after them.", "structure": {"cell": {"a": 3.708, "c": 8.18}, "sites": [["Y", "2d", "1/3", "2/3", 0.3226], ["C", "1a", 0, 0, 0], ["O", "2d", "1/3", "2/3", 0.6033], ["N", "2c", 0, 0, 0.15]], "relaxed_in": "r²SCAN", "starting_structure": "a calculated one from the Materials Project", "slab": {"atoms": 42, "thickness_A": 17.9, "surface_cell": {"a": 3.71, "b": 8.98, "gamma": 101.9}}}, "values": {"surface_energy_J_per_m2": 0.77, "ionisation_energy_eV": 5.86, "electron_affinity_eV": 1.49, "ionisation_energy_hse06_eV": 6.42, "electron_affinity_hse06_eV": 1.21, "gap_at_face_eV": 4.13, "filled_surface_states_above_valence_top_eV": 0.25, "tensile_surface_stress_averaged_over_directions_N_per_m": 1.5, "outer_atoms_move_out_from_slab_middle_A": {"O": -0.04}}, "ground_state": {"method": "r²SCAN", "program": "dft", "energy_above_hull_meV_per_atom": 0, "magnetic_order": "none"}, "notes_on_the_results": {"notes": ["The surface stress isn't converged with thickness: a thinner slab gives 1.0 N/m."]}, "run_times": {"this_property": ["The learned potential PET-OMat, first guess at the structure, which DFT may not use (7 atoms): 13 s on 4 vCPUs (AMD EPYC).", "The learned potential PET-OMat, screening and relaxations of candidate slabs, 3 runs (at most 128 atoms): from 34 s (1 face) to 9.2 min (12 faces) on 16 vCPUs (AMD EPYC), summing to 12 min.", "r²SCAN relaxation in a fixed cell, 5 runs (cell with vacuum): from 6 s (21 atoms, 25 k-points, 2 steps) to 38 s (84 atoms, 9 k-points, 6 steps) on 16 vCPUs (AMD EPYC), summing to 1.8 min.", "r²SCAN relaxation in a fixed cell (14 atoms, 25 k-points, cell with vacuum, 6 steps): 9 s on 4 vCPUs (AMD EPYC).", "r²SCAN single point, 9 runs: from 4 s (7 atoms, 108 k-points) to 29 s (56 atoms, 4 k-points, cell with vacuum) on 4 vCPUs (AMD EPYC), summing to 1.9 min.", "r²SCAN single point, 3 runs (cell with vacuum): from 14 s (56 atoms, 9 k-points) to 25 s (84 atoms, 9 k-points) on 16 vCPUs (AMD EPYC), summing to 57 s.", "r²SCAN single point with band energies, 2 runs (cell with vacuum): 37 s (42 atoms, 18 k-points, bands at 32 k-points) and 53 s (84 atoms, 9 k-points, bands at 13 k-points) on 16 vCPUs (AMD EPYC).", "r²SCAN single point with band energies, 3 runs: from 5 s (7 atoms, 75 k-points, bands at 1 k-point) to 16 s (21 atoms, 36 k-points, bands at 16 k-points, cell with vacuum) on 4 vCPUs (AMD EPYC), summing to 26 s.", "HSE06 single point with band energies (7 atoms, 75 k-points, bands at 2 k-points): 7 s on 16 vCPUs (AMD EPYC).", "HSE06 single point, 3 runs (cell with vacuum): from 18 s (14 atoms, 16 k-points) to 13 min (56 atoms, 4 k-points) on 16 vCPUs (AMD EPYC), summing to 18 min.", "Together these used 9.4 vCPU-hours.", "These runs were for 3 cuts of its faces together."]}}